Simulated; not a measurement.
{"material": "amorphous Ta₆₈Zr₃₂ oxide", "family": "amorphous high-κ oxides", "design": {"base": "Ta", "second": "Zr", "second_percent": 32, "third": null, "third_percent": 0, "fourth": null, "fourth_percent": 0, "nitrogen": 0}, "nominal_atomic_percent": {"O": 70.06, "Ta": 20.36, "Zr": 9.58}, "method": "The learned potential PET-MAD-S 1.6 cooled 6 melts of about 98 atoms (starting temperature 4100 to 4400 K) at 91 to 97 K/ps, with its pressure corrected to DFT's, to 45% of their starting temperature, and then to 300 K in a few ps. r²SCAN+rVV10 then relaxed each glass's atoms and volume at 0 K. Springs kept the hot anions from pairing. So fast a quench leaves more disorder than a real glass has, and the composition may really crystallise or unmix. VASP then calculated the cells in r²SCAN+rVV10 at one k-point, without spin. A cell counts as relaxed if no force is over 0.15 eV/Å. A learned potential proposes how the ions follow a strain or a field, and directions in which it slides are pinned. That can leave one cell's modulus a fifth too high. The moduli are Voigt's averages, an upper bound. Neighbours are counted within 1.32 times the cation's usual distance to its three nearest anions, and their means are over the cations. The mean bond length averages each kind of bond's median. The formation energy is from the elements' crystals and molecules, whose runs had their own cutoff and k-meshes, with no correction. The electrons' responses are plain r²SCAN's. The spectrum is of independent electrons on a finer mesh, with the empty bands raised by HSE06's shift. Tauc's line is fitted where α is 30,000 to 200,000 per cm, and no gap is given where it ends well below the cells' lowest transitions. The index is at 633 nm, from ε∞ in a finite field, with that spectrum's dispersion.", "check_against_measurements": {"summary": "Against measurements on dense films and bulk glasses of oxides and oxynitrides, this method's mean error, and its root-mean-square error in a change, were: density 1% low and 5% (45 cases); Young's modulus 18% low and 21% (29 cases); index 1% high and 3% (34 cases); dielectric constant κ 3% low and 37% (76 cases); Tauc gap 13% low and 23% (31 cases, and 1 with no value). Over amorphous materials of all sorts, they were 1% high and 2% for 50 bond lengths, and 1% high and 13% for 53 coordination numbers. No formation energy or thermal conductivity was compared.", "properties": {"density": {"bar": "met", "least_change_taken_as_resolved": "12%"}, "Young's modulus": {"bar": "missed, with an error in a change of 21% (23% among films), against a bar of 11% and 64% for predicting no change", "least_change_taken_as_resolved": "26%"}, "refractive index": {"bar": "missed, with an error in a change of 4.1% among films, against a bar of 3.5% and 19% for predicting no change", "least_change_taken_as_resolved": "7%"}, "dielectric constant κ": {"bar": "missed, with an error in a change of 37% (45% among films), against a bar of 15% and 90% for predicting no change", "least_change_taken_as_resolved": "57%"}, "Tauc gap": {"bar": "missed, with an error in a change of 23%, against a bar of 9% and 39% for predicting no change", "least_change_taken_as_resolved": "26%"}, "mean bond length": {"bar": "missed, with an error in a change of 2.7% among films, against a bar of 2% and 22% for predicting no change", "least_change_taken_as_resolved": "4%"}, "mean coordination number": {"bar": "missed, with an error in a change of 13% (15% among films), against a bar of 10% and 69% for predicting no change", "least_change_taken_as_resolved": "17%"}}}, "known_limit": "In the comparison with measurements, five of nine films with much La or Zr had a calculated κ of 1.6 to 1.8 times the measured one, though two of LaLuO₃ had a third too little. So a rise in κ that comes from adding either may not be real.", "density_g_per_cm3": {"mean": 7.214, "standard_error": 0.036, "cells": 6}, "youngs_modulus_gpa": {"mean": 115.455, "standard_error": 4.521, "cells": 6}, "refractive_index": {"mean": 2.157, "standard_error": 0.003, "cells": 4}, "static_dielectric_constant": {"mean": 19.951, "standard_error": 0.5, "cells": 4}, "tauc_gap_ev": {"mean": 4.803, "standard_error": 0.024, "cells": 4}, "mean_coordination": {"mean": 6.079, "standard_error": 0.038, "cells": 6}, "mean_bond_length_angstrom": {"mean": 2.032, "standard_error": 0.003, "cells": 6}, "formation_energy_ev_per_atom": {"mean": -3.216, "standard_error": 0.005, "cells": 6}, "reuss_lower_bound_on_youngs_modulus_gpa": 103.255, "neighbours": {"O": {"Ta": {"number": 1.708, "median_distance_angstrom": 1.98}, "Zr": {"number": 0.891, "median_distance_angstrom": 2.131}}, "Ta": {"O": {"number": 5.892, "median_distance_angstrom": 1.98}}, "Zr": {"O": {"number": 6.474, "median_distance_angstrom": 2.131}}}, "spectrum": {"note": "Near and below the gap it includes the defect states that so fast a quench leaves.", "photon_energy_ev": [3.8, 4.3, 4.8, 5.3, 5.8, 6.3, 6.8, 7.3, 7.8], "epsilon_2": [0.0, 0.0, 0.026, 0.809, 2.803, 4.73, 5.728, 5.844, 5.486]}, "notes_on_the_results": {"remarks": ["HSE06's highest filled and lowest empty levels at Γ, which may be a defect's, lie 4.80, 4.80, 4.58, 4.91 eV apart in the cells. It puts the six levels on each side of the gap 1.07 eV further apart, on average, than r²SCAN does.", "Tauc's line is fitted to the cells' mean r²SCAN spectrum of independent electrons, raised by that much, where α is 30,000 to 200,000 cm⁻¹. α first reaches 10,000 cm⁻¹ at 5.00 eV and 100,000 cm⁻¹ at 5.40 eV.", "The cells' own indices are 2.155, 2.167, 2.153, 2.154, and those cells' mean density is 7.246 g/cm³."]}, "run_times": ["melt and quench on the learned potential PET-MAD-S 1.6 (with VASP's single points, to correct its pressure), 6 runs (97 to 100 atoms): 3,393 to 7,747 s each on 4 vCPUs (AMD EPYC, Intel Xeon).", "r²SCAN+rVV10 relaxation in VASP, 6 runs (97 to 100 atoms): 296 to 1,809 s each on 16 vCPUs (AMD EPYC).", "r²SCAN response to a field in VASP, 4 runs (97 to 100 atoms): 1,213 to 3,192 s each on 16 vCPUs (AMD EPYC, Intel Xeon).", "r²SCAN+rVV10 force constants in VASP, 4 runs (97 to 100 atoms): 425 to 943 s each on 16 vCPUs (AMD EPYC).", "r²SCAN+rVV10 elastic constants in VASP, 6 runs (97 to 100 atoms): 545 to 1,320 s each on 16 vCPUs (AMD EPYC, Intel Xeon).", "HSE06 levels in VASP, 4 runs (97 to 100 atoms): 249 to 404 s each on 16 vCPUs (AMD EPYC, Intel Xeon).", "r²SCAN optical spectrum in VASP, 4 runs (97 to 100 atoms): 920 to 1,114 s each on 16 vCPUs (AMD EPYC, Intel Xeon)."]}